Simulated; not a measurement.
{"formula": "Ba4P2O", "space_group": "I4/mmm", "property": "surface energy and band edges", "of": {"face": "(1 0 1)", "terminations": ["BaO, with Ba at 0.86 Å beneath it as cut", "Ba, with P at 0.92 Å beneath it as cut"]}, "method": {"name": "r²SCAN+rVV10 on a slab, with HSE06 for the band edges that are marked so", "program": "dft", "known_error": "In our tests on ten faces, ionisation energies were on average 0.4 eV off in HSE06 and 0.8 in r²SCAN, and up to 1.1 and 1.7 too low (MgO), and seven faces' affinities 0.3 and 0.4 eV off on average, and up to 0.9 and 1.2; the surface energy is untested."}, "notes": ["The cut breaks 13.4 Ba–P (3.42 to 3.67 Å) and 4.5 Ba–O (2.55 to 2.98 Å) bonds per nm², for the two new faces together.", "The slab's two sides differ, so its energy and stress are their means, and any pair of numbers is in the order of the terminations.", "The slab is bare and stoichiometric. A learned potential (PET-OMat) chose its cut and starting positions, from which r²SCAN+rVV10 relaxed it, with its middle held. A reconstruction may have been missed."], "caution": "Some of these results are doubtful; see the notes after them.", "structure": {"cell": {"a": 5.099, "c": 16.866}, "sites": [["Ba", "4c", 0, 0.5, 0], ["Ba", "4e", 0, 0, 0.1768], ["P", "4e", 0, 0, 0.3647], ["O", "2a", 0, 0, 0]], "relaxed_in": "r²SCAN+rVV10", "starting_structure": "a calculated one from the Alexandria database", "slab": {"atoms": 35, "thickness_A": 24.4, "surface_cell": {"a": 5.1, "b": 9.17, "gamma": 106.1}}}, "values": {"mean_surface_energy_J_per_m2": 0.53, "ionisation_energy_eV": [2.25, 2.21], "electron_affinity_eV": [1.33, 1.29], "ionisation_energy_hse06_eV": [2.36, 2.33], "electron_affinity_hse06_eV": [1.08, 1.05], "mean_tensile_surface_stress_averaged_over_directions_N_per_m": 0.6, "outer_atoms_move_out_from_slab_middle_A": [{"Ba": -0.08, "O": -0.17}, {"Ba": -0.7}]}, "ground_state": {"method": "r²SCAN+rVV10", "program": "dft", "energy_above_hull_meV_per_atom": 12, "magnetic_order": "none"}, "notes_on_the_results": {"notes": ["Relaxed in a learned potential, the crystal itself gains a little by distorting, which may have lowered this surface energy by up to 0.03 J/m².", "Another cut of this face gives 0.55 J/m².", "The remaining notes are on the crystal's structure and ground state.", "The crystal lies 12 meV per atom above another structure of this formula, one from the Materials Project in space group Cmce.", "At its size, the gap in r²SCAN+rVV10 is typically 20 to 40% too narrow, by our tests, and can be under half the real one."]}, "run_times": {"this_property": ["The learned potential PET-OMat, first guess at the structure, which DFT may not use (7 atoms): 10 s on 4 vCPUs (AMD EPYC).", "The learned potential PET-OMat, screening and relaxations of candidate slabs, 4 runs (at most 128 atoms): from 33 s (1 face) to 6.5 min (14 faces) on 16 vCPUs, summing to 9.0 min.", "r²SCAN+rVV10 single point, 13 runs: from 9 s (42 atoms, 4 k-points, cell with vacuum) to 98 s (56 atoms, 8 k-points, cell with vacuum) on 16 vCPUs, summing to 8.1 min.", "r²SCAN+rVV10 single point, 8 runs: from 25 s (7 atoms, 144 k-points) to 80 s (21 atoms, 8 k-points, cell with vacuum) on 4 vCPUs (Intel Xeon), summing to 6.3 min.", "r²SCAN+rVV10 relaxation in a fixed cell, 10 runs (cell with vacuum): from 8 s (21 atoms, 25 k-points, 4 steps) to 3.9 min (70 atoms, 10 k-points, 8 steps) on 16 vCPUs, summing to 12 min.", "r²SCAN+rVV10 single point with band energies, 5 runs (cell with vacuum): from 13 s (21 atoms, 36 k-points, bands at 17 k-points) to 1.7 min (84 atoms, 8 k-points, bands at 12 k-points) on 16 vCPUs (AMD EPYC), summing to 5.5 min.", "r²SCAN+rVV10 single point with band energies, 2 runs (7 atoms, bands at 1 k-point): 7 s (64 k-points) and 8 s (147 k-points) on 4 vCPUs (Intel Xeon).", "HSE06 single point with band energies (7 atoms, 64 k-points, bands at 3 k-points): 13 s on 16 vCPUs (AMD EPYC).", "HSE06 single point, 5 runs (cell with vacuum): from 32 s (21 atoms, 8 k-points) to 4.6 min (42 atoms, 4 k-points) on 16 vCPUs, summing to 10 min.", "Together these used 12 vCPU-hours.", "These runs were for 5 cuts of its faces together."]}}